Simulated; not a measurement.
{"formula": "Ti3Ir", "space_group": "Pm-3n", "property": "magnetic ground state among collinear orders", "method": {"name": "r²SCAN", "program": "dft", "known_error": "On metals with no moment on V to Ni or in an f shell in our tests, it told rightly whether a magnet has a net moment or is an antiferromagnet in 4 of 7, gave moments to 7 of 18 that have no magnetic order, and made weak magnets' moments several times too large."}, "notes": ["The moments are spins alone, and a site's is that within a sphere whose radius is about 0.4 of its atom's shortest bond.", "The values with spin–orbit coupling rest on a further run, with no atom moved and the spins started along c. All the others leave it out."], "caution": "Some of these results are doubtful; see the notes after them.", "values": {"magnetic_order": "ferrimagnetic", "kind_of_order_is_decided_in_this_method": false, "net_moment_μB_per_formula_unit": 0.35, "magnetisation_T": 0.066, "site_moments_μB": {"Ti": [0.3, -0.34]}, "spin_polarisation_at_fermi_level_percent": -1, "with_spin_orbit": {"sizes_of_spin_moments_μB": {"Ti": 0.32}, "net_spin_moment_μB_per_formula_unit": 0.38}, "without_it_on_the_same_k_points": {"sizes_of_spin_moments_μB": {"Ti": 0.32}, "net_spin_moment_μB_per_formula_unit": 0.38}, "list_of_orders": [{"order": "the ground state's order (spins opposed in none of the Ti–Ti pairs at 2.50 Å, 2/3 at 3.06 Å and none at 5.00 Å)", "energy_meV_per_magnetic_atom": -4.0}, {"order": "spins opposed in none of the Ti–Ti pairs at 2.50 Å, all at 3.06 Å and none at 5.00 Å (0.3 μB on only 2/3 of the Ti)", "energy_meV_per_magnetic_atom": -0.5}, {"order": "parallel spins", "energy_meV_per_magnetic_atom": 0}, {"order": "spins opposed in half of the Ti–Ti pairs at 2.50 Å, all at 3.06 Å and 2/3 at 5.00 Å (0.2 μB on only 2/3 of the Ti)", "energy_meV_per_magnetic_atom": 3.7}]}, "structure": {"cell": {"a": 5.004}, "sites": [["Ti", "6c", 0.25, 0, 0.5], ["Ir", "2a", 0, 0, 0]], "relaxed_in": "r²SCAN", "starting_structure": "a measured one from the Crystallography Open Database"}, "ground_state": {"method": "r²SCAN", "program": "dft", "energy_above_hull_meV_per_atom": 0}, "notes_on_the_results": {"notes": ["By their coarse meshes of k-points, the list's energies can be several meV off.", "The polarisation is averaged over about 0.1 eV, and is negative since it favours the minority spin.", "The magnetic order is undecided, since the lowest states are too close to rank with confidence. One of them has opposed spins and no net moment, and the values are for another. Spins are parallel out to 2.50 Å, and opposed in 2/3 of the Ti–Ti pairs at 3.06 Å. DFT often gives a metal weak moments that the real one lacks, so this one's may not be real.", "This is the lowest state found from 11 collinear starts. The list's distances and energies, per Ti, are from rougher runs with fewer k-points, on the structure relaxed from parallel spins. With the full k-points, and relaxed only where that promised a gain, this state lies 4.1 meV per Ti below parallel spins. The list leaves out further states, from +4.0 up."]}}